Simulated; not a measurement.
{"formula": "InAl7N8", "space_group": "Cm", "property": "a dopant's or impurity's charge states, levels and formation energy", "of": {"defect": "Mn on Al's site", "site": ["Al", "4b", 0.3373, 0.2498, 0.1753]}, "series": ["Guests on Al's site in InAl7N8 (Cm)", "Mn on Al's site in different crystals"], "results": {"r²SCAN": {"method": {"name": "r²SCAN supercell at one k-point, searched from several starting structures in PBEsol, corrected for its size, and set against HSE06's band edges, with the energies of the states that are stable or nearly so from a larger supercell of 128 atoms", "program": "VASP 6.6.1 for the supercells and the alignment of the band edges, and our DFT code for the host's permittivities, gap in HSE06 and competing phases, with our own scripts for the search, the relaxations and the size correction", "known_error": "As it's run here, against 45 measured levels of 3d metals on a site (19 in Si or Ge), this method was 0.21 eV off on average, or 17% of the gap (101% at worst), and mostly too high, where guessing mid-gap is 24% off. Any that it didn't find in the gap (8) count as at its edge. That missed our pass mark, since it often mistook the change from one guest to another. As it's run here, 30 levels of 3d metals were 0.19 eV from measured ones on average, or 22% of their mean depth, and mostly too high. Any that it didn't find in the gap (1) count as at its edge. The tests of the method as it's run here weren't blind: the calculation, and our rules for which values count, were refined after results on those cases had been seen, though nothing was fitted to them. With earlier builds and no larger supercell, a blind test passed our mark on 28 levels of Ti to Cu, nearly all in tetrahedral semiconductors, whose depths were 0.18 eV from measured ones on average (21% of the mean depth), though both in gaps of over 3.5 eV were 0.8 eV too high. Formation energies were checked only for 8 interstitial 3d metals in Si, and were 0.43 eV (16%) from measured ones on average, and mostly too low.", "formation_energies": "They are VASP's, all lowered by 0.08 eV, which is our DFT code's difference from it on single points at a charge of 0, each with its own elements. That is because VASP's PAW files here are lighter. At a charge of +2 the shifted energy still lies about 0.10 eV above our DFT code's."}, "values": {"host_band_gap_in_HSE06_eV": 4.53, "stable_charges": [2, 1, 0, -1], "transition_levels": [{"charges": "+2/+1", "above_valence_band_eV": 0.93, "below_conduction_band_eV": 3.61}, {"charges": "+1/0", "above_valence_band_eV": 1.56, "below_conduction_band_eV": 2.97}, {"charges": "0/-1", "above_valence_band_eV": 2.59, "below_conduction_band_eV": 1.94}], "formation_energy_with_fermi_level_at_valence_band_top_eV": {"+2": -1.5, "+1": -0.58, "0": 0.99, "-1": 3.58}, "formation_energy_with_fermi_level_in_mid_gap_eV": 0.99, "growth_for_these_energies": {"chemical_potentials_from_elements_at_0_K_eV": {"Mn": -1.12, "Al": -3.06}, "in_equilibrium_with": ["the phases into which the crystal would decompose, in its place", "elemental In", "solid InN from the Materials Project", "solid MnN from the Materials Project", "solid AlN from the Materials Project"]}, "unpaired_electrons": {"+2": 2, "+1": 3, "0": 4, "-1": 5}, "capture_of_a_carrier": {"charge_before": -1, "captures": "hole", "zero_phonon_line_eV": 2.59, "relaxation_energy_eV": 0.67, "mean_phonon_energy_meV": 70, "huang_rhys_factor": 9.5, "classical_barrier_to_nonradiative_capture_eV": 1.38, "emission_peak_if_radiative_eV": 1.92, "emission_width_at_300_K_eV": 0.54}}, "bader_charges": {"method": "Bader's partition of r²SCAN's density in our DFT code, on VASP's structures and spins, in units of e. They are usually much smaller than formal charges.", "by_the_cell's_charge": {"+2": {"guest": 1.69, "atom_that_it_replaces": 2.5, "nearest_neighbours": [{"element": "N", "count": 4, "mean_charge": -1.85, "in_the_perfect_crystal": -2.38}]}, "+1": {"guest": 1.62, "atom_that_it_replaces": 2.5, "nearest_neighbours": [{"element": "N", "count": 4, "mean_charge": -2.0, "in_the_perfect_crystal": -2.38}]}, "0": {"guest": 1.49, "atom_that_it_replaces": 2.5, "nearest_neighbours": [{"element": "N", "count": 4, "mean_charge": -2.14, "in_the_perfect_crystal": -2.38}]}, "−1": {"guest": 1.28, "atom_that_it_replaces": 2.5, "nearest_neighbours": [{"element": "N", "count": 4, "mean_charge": -2.25, "in_the_perfect_crystal": -2.38}]}}}, "second_code": {"method": "Our DFT code repeated the stable states in r²SCAN as single points on VASP's structures and spins, with its own PAW files and its own energies of the elements. It then searched each for a lower electronic state, with the spin free and the atoms held. The structures, the band edges, any change in a larger supercell and any hydrogen-like estimate are taken from the first calculation, so those aren't checked.", "levels_above_valence_band": {"(+2/+1)": {"VASP_eV": 0.93, "dft_eV": 0.98, "difference_as_percent_of_the_gap": 1.3}, "(+1/0)": {"VASP_eV": 1.56, "dft_eV": 1.61, "difference_as_percent_of_the_gap": 0.9}, "(0/−1)": {"VASP_eV": 2.59, "dft_eV": 2.62, "difference_as_percent_of_the_gap": 0.8}}, "formation_energy_from_the_elements_in_mid_gap": {"VASP_eV": 3.0, "dft_eV": 2.92, "difference_as_percent": -2.6}, "search_by_charge": {"+2": "It found no state more than 0.05 eV lower.", "+1": "It found no state more than 0.05 eV lower.", "0": "It found no state more than 0.05 eV lower.", "−1": "It found no state more than 0.05 eV lower."}}}, "HSE06": {"method": {"name": "HSE06 supercell at one k-point, with the atoms relaxed from where r²SCAN left them after a search in PBEsol, and corrected for its size, with r²SCAN's changes of energy in a larger supercell of 128 atoms", "program": "Our DFT code, after the semilocal runs in VASP 6.6.1, with our own scripts for the search, the relaxations and the size correction", "known_error": "As it's run here, against 45 measured levels of 3d metals on a site (19 in Si or Ge), this method was 0.18 eV off on average, or 16% of the gap (101% at worst), where guessing mid-gap is 24% off. Any that it didn't find in the gap (7) count as at its edge. That missed our pass mark, since it often mistook the change from one guest to another. As it's run here, 30 levels of 3d metals were 0.18 eV from measured ones on average, or 21% of their mean depth. Any that it didn't find in the gap (5) count as at its edge. The tests of the method as it's run here weren't blind: the calculation, and our rules for which values count, were refined after results on those cases had been seen, though nothing was fitted to them."}, "values": {"host_band_gap_eV": 4.54, "stable_charges": [2, 1, 0, -1], "transition_levels": [{"charges": "+2/+1", "above_valence_band_eV": 0.44, "below_conduction_band_eV": 4.1}, {"charges": "+1/0", "above_valence_band_eV": 1.06, "below_conduction_band_eV": 3.48}, {"charges": "0/-1", "above_valence_band_eV": 2.2, "below_conduction_band_eV": 2.34}], "capture_of_a_carrier": {"charge_before": 0, "captures": "electron", "zero_phonon_line_eV": 2.34, "relaxation_energy_eV": 0.82, "mean_phonon_energy_meV": 84, "huang_rhys_factor": 9.7, "classical_barrier_to_nonradiative_capture_eV": 0.71, "emission_peak_if_radiative_eV": 1.53, "emission_width_at_300_K_eV": 0.64}}}, "DD-RSH-CAM": {"method": {"name": "DD-RSH-CAM supercell at one k-point, with the atoms relaxed from where r²SCAN left them after a search in PBEsol, and corrected for its size, with r²SCAN's changes of energy in a larger supercell of 128 atoms", "program": "Our DFT code, after the semilocal runs in VASP 6.6.1, with our own scripts for the search, the relaxations and the size correction", "known_error": "As it's run here, against 42 measured levels of 3d metals on a site (19 in Si or Ge), this method was 0.23 eV off on average, or 19% of the gap (89% at worst), where guessing mid-gap is 24% off. Any that it didn't find in the gap (7) count as at its edge. That missed our pass mark, since it often mistook the change from one guest to another. It gave no value for 3 more. As it's run here, 27 levels of 3d metals were 0.44 eV from measured ones on average, or 51% of their mean depth. We count that as a miss. Any that it didn't find in the gap (7) count as at its edge. It gave no value for 3 more, which may be the harder ones. The tests of the method as it's run here weren't blind: the calculation, and our rules for which values count, were refined after results on those cases had been seen, though nothing was fitted to them."}, "values": {"host_band_gap_eV": 5.22, "stable_charges": [2, 1, 0, -1], "transition_levels": [{"charges": "+2/+1", "above_valence_band_eV": 0.29, "below_conduction_band_eV": 4.92}, {"charges": "+1/0", "above_valence_band_eV": 1.0, "below_conduction_band_eV": 4.21}, {"charges": "0/-1", "above_valence_band_eV": 2.22, "below_conduction_band_eV": 3.0}], "capture_of_a_carrier": {"charge_before": 0, "captures": "electron", "zero_phonon_line_eV": 3.0, "relaxation_energy_eV": 0.87, "mean_phonon_energy_meV": 85, "huang_rhys_factor": 10.1, "classical_barrier_to_nonradiative_capture_eV": 1.31, "emission_peak_if_radiative_eV": 2.13, "emission_width_at_300_K_eV": 0.66}}}}, "agreement": "The functionals r²SCAN, HSE06 and DD-RSH-CAM agree that this defect can turn positive (a donor level) or negative (an acceptor level), and that it is stable at a charge of +2, +1, 0 and −1. A level counts here however deep it is, and needn't dope the crystal. Of the levels that can be compared, (+2/+1) differs most: r²SCAN, HSE06 and DD-RSH-CAM put it 21%, 10% and 6% of the way up their gaps, and differ by 15% of the gap. These results aren't independent: the hybrids start from r²SCAN's structures and spins, or from each other's, and try no other charge, and r²SCAN takes HSE06's band edges.", "formation_energy_from_the_elements_in_mid_gap": {"about": "The guest comes from its element at 0 K, and any atom that it replaces returns to its own, so no compound limits their chemical potentials. The Fermi level is in the middle of HSE06's gap, and each method has its own lowest charge there. The elements have r²SCAN's structures and magnetic orders in each method, but for weak moments and moves worth under 0.05 eV, and any change that r²SCAN found in a larger supercell is added in each. Unless it's noted otherwise, the r²SCAN and rev-vdW-DF2 values are VASP's, shifted by our DFT code's difference from it on single points in r²SCAN. The HSE06 value comes from the same code and supercells as its levels, with no dispersion forces. The rev-vdW-DF2 value comes from single points in VASP on r²SCAN's structures and spins, at each charge within 0.5 eV of the lowest in r²SCAN. HSE06's and rev-vdW-DF2's formation energies haven't been checked against measurements. The charge in mid-gap is 0 in r²SCAN, −1 in HSE06, 0 in rev-vdW-DF2. HSE06's value rests on elemental Mn, and a hybrid is poorly suited to a magnetic metal.", "r²SCAN": {"program": "VASP, shifted towards our DFT code", "charge": 0, "energy_eV": 2.92}, "HSE06": {"program": "our DFT code", "charge": -1, "energy_eV": 2.59, "by_charge_with_fermi_level_at_valence_band_top_eV": {"+2": 1.16, "+1": 1.6, "0": 2.67, "−1": 4.86}}, "rev-vdW-DF2": {"program": "VASP, shifted towards our DFT code", "charge": 0, "energy_eV": 3.33}, "agreement": {"on_the_sign": "they agree", "spread_eV": 0.74, "spread_as_percent_of_the_mean_size": 25}}, "explaining_quantities": {"about": "These are for the first supercell, and the charges that came out stable, except those whose energy is only an estimate. Each functional relaxes from the last one's structure, and stops once it's predicted to gain under 8 meV more (16 in r²SCAN, after its first step), so distances may be a few hundredths of an Å off its own minimum, or still the last one's. One k-point can split bonds that should be equal, by as much as 6% for a soft centre in a narrow gap, and so a splitting of that size doesn't show a real distortion. A guest's move off its site may be false too. Orbitals are Kohn–Sham ones at the supercell's one k-point, which misses the band edges, and count from that functional's own valence-band top with no correction for the cell's charge, so they aren't transition levels. The nearest atoms needn't all be bonded.", "host_band_edges_on_r²SCAN's_structure_with_the_mean_potentials_aligned": {"r²SCAN": {"valence_band_top_eV": 0.0, "conduction_band_bottom_eV": 3.81}, "HSE06": {"valence_band_top_eV": -0.63, "conduction_band_bottom_eV": 3.9}}, "host_static_permittivity_in_r²SCAN_principal_values": [8.3, 8.3, 9.5], "r²SCAN": {"moments_and_shares": "within VASP's atomic spheres", "nearest_atoms_of_the_replaced_atom_Å": {"N": [1.88, 1.89, 1.92, 1.93]}, "by_charge": {"+2": {"nearest_atoms_Å": {"N": [1.79, 1.81, 1.84, 1.85]}, "guest_off_its_site_Å": 0.02, "largest_move_of_a_host_atom_Å": 0.1, "the_cell's_moment_μB": 2, "moment_on_the_guest_μB": 1.97, "highest_filled_orbital": {"eV": -0.2, "percent_on_the_guest": 12}, "lowest_empty_orbital": {"eV": 1.29, "percent_on_the_guest": 60}}, "+1": {"nearest_atoms_Å": {"N": [1.85, 1.89, 1.93, 1.94]}, "guest_off_its_site_Å": 0.03, "largest_move_of_a_host_atom_Å": 0.07, "the_cell's_moment_μB": 3, "moment_on_the_guest_μB": 2.85, "highest_filled_orbital": {"eV": 0.72, "percent_on_the_guest": 53}, "lowest_empty_orbital": {"eV": 1.34, "percent_on_the_guest": 60}}, "0": {"nearest_atoms_Å": {"N": [1.92, 1.95, 2.03, 2.07]}, "guest_off_its_site_Å": 0.02, "largest_move_of_a_host_atom_Å": 0.12, "the_cell's_moment_μB": 4, "moment_on_the_guest_μB": 3.62, "highest_filled_orbital": {"eV": 1.02, "percent_on_the_guest": 56}, "lowest_empty_orbital": {"eV": 1.83, "percent_on_the_guest": 61}}, "-1": {"nearest_atoms_Å": {"N": [2.06, 2.07, 2.1, 2.11]}, "guest_off_its_site_Å": 0.04, "largest_move_of_a_host_atom_Å": 0.2, "the_cell's_moment_μB": 5, "moment_on_the_guest_μB": 4.29, "highest_filled_orbital": {"eV": 1.72, "percent_on_the_guest": 62}, "lowest_empty_orbital": {"eV": 4.73, "percent_on_the_guest": 1}}}}, "HSE06": {"moments_and_shares": "Hirshfeld's and Voronoi's, in our DFT code", "nearest_atoms_of_the_replaced_atom_Å": {"N": [1.88, 1.89, 1.92, 1.93]}, "by_charge": {"+2": {"nearest_atoms_Å": {"N": [1.78, 1.79, 1.82, 1.83]}, "guest_off_its_site_Å": 0.02, "largest_move_of_a_host_atom_Å": 0.12, "the_cell's_moment_μB": 2, "moment_on_the_guest_μB": 2.08, "highest_filled_orbital": {"eV": -0.24, "percent_on_the_guest": 1}, "lowest_empty_orbital": {"eV": 2.16, "percent_on_the_guest": 44}}, "+1": {"nearest_atoms_Å": {"N": [1.84, 1.88, 1.91, 1.93]}, "guest_off_its_site_Å": 0.03, "largest_move_of_a_host_atom_Å": 0.08, "the_cell's_moment_μB": 3, "moment_on_the_guest_μB": 2.94, "highest_filled_orbital": {"eV": 0.3, "percent_on_the_guest": 26}, "lowest_empty_orbital": {"eV": 2.17, "percent_on_the_guest": 45}}, "0": {"nearest_atoms_Å": {"N": [1.91, 1.94, 2.02, 2.07]}, "guest_off_its_site_Å": 0.02, "largest_move_of_a_host_atom_Å": 0.12, "the_cell's_moment_μB": 4, "moment_on_the_guest_μB": 3.65, "highest_filled_orbital": {"eV": 0.58, "percent_on_the_guest": 29}, "lowest_empty_orbital": {"eV": 2.78, "percent_on_the_guest": 49}}, "-1": {"nearest_atoms_Å": {"N": [2.07, 2.07, 2.1, 2.11]}, "guest_off_its_site_Å": 0.03, "largest_move_of_a_host_atom_Å": 0.19, "the_cell's_moment_μB": 5, "moment_on_the_guest_μB": 4.38, "highest_filled_orbital": {"eV": 1.34, "percent_on_the_guest": 39}, "lowest_empty_orbital": {"eV": 5.5, "percent_on_the_guest": 1}}}}, "DD-RSH-CAM": {"moments_and_shares": "Hirshfeld's and Voronoi's, in our DFT code", "nearest_atoms_of_the_replaced_atom_Å": {"N": [1.88, 1.89, 1.92, 1.94]}, "by_charge": {"+2": {"nearest_atoms_Å": {"N": [1.87, 1.89, 1.93, 1.94]}, "guest_off_its_site_Å": 0.03, "largest_move_of_a_host_atom_Å": 0.1, "the_cell's_moment_μB": 2, "moment_on_the_guest_μB": 3.48, "highest_filled_orbital": {"eV": -0.25, "percent_on_the_guest": 0}, "lowest_empty_orbital": {"eV": 2.08, "percent_on_the_guest": 23}}, "+1": {"nearest_atoms_Å": {"N": [1.9, 1.92, 1.98, 2.01]}, "guest_off_its_site_Å": 0.05, "largest_move_of_a_host_atom_Å": 0.1, "the_cell's_moment_μB": 3, "moment_on_the_guest_μB": 3.71, "highest_filled_orbital": {"eV": -0.01, "percent_on_the_guest": 11}, "lowest_empty_orbital": {"eV": 2.37, "percent_on_the_guest": 25}}, "0": {"nearest_atoms_Å": {"N": [1.92, 1.95, 2.04, 2.08]}, "guest_off_its_site_Å": 0.02, "largest_move_of_a_host_atom_Å": 0.13, "the_cell's_moment_μB": 4, "moment_on_the_guest_μB": 3.89, "highest_filled_orbital": {"eV": 0.2, "percent_on_the_guest": 13}, "lowest_empty_orbital": {"eV": 3.48, "percent_on_the_guest": 45}}, "-1": {"nearest_atoms_Å": {"N": [2.09, 2.09, 2.12, 2.13]}, "guest_off_its_site_Å": 0.03, "largest_move_of_a_host_atom_Å": 0.21, "the_cell's_moment_μB": 5, "moment_on_the_guest_μB": 4.53, "highest_filled_orbital": {"eV": 0.91, "percent_on_the_guest": 23}, "lowest_empty_orbital": {"eV": 6.27, "percent_on_the_guest": 2}}}}}, "structure": {"host": {"relaxed_in": "r²SCAN", "relaxed_by": "our DFT code", "cell": {"a": 10.17, "b": 6.315, "c": 7.464, "beta": 132.77}, "sites": [["In", "2a", 0, 0, 0], ["Al", "2a", 0.0872, 0, 0.6678], ["Al", "2a", 0.5008, 0, 0.0076], ["Al", "2a", 0.5767, 0, 0.6676], ["Al", "4b", 0.2497, 0.2528, 0.5039], ["Al", "4b", 0.3373, 0.2498, 0.1753], ["N", "2a", 0.2086, 0, 0.0022], ["N", "2a", 0.277, 0, 0.6695], ["N", "2a", 0.6919, 0, 0.0059], ["N", "2a", 0.7506, 0, 0.6437], ["N", "4b", 0.0273, 0.2674, 0.1858], ["N", "4b", 0.439, 0.2528, 0.5054]], "starting_structure": "an ordered model of a disordered alloy, made by putting other elements into a structure from the Materials Project or the Crystallography Open Database and relaxing it with the learned potential PET-OMat"}, "defect_in_r²SCAN": {"supercell_vectors_Å": [[-5.07, 6.315, 5.478], [5.07, 6.315, -5.478], [-5.1, 6.315, -5.481]], "the_16_nearest_atoms_from_the_guest_by_charge_Å": {"+2": [["N", 1.79, -0.11, 0.06], ["N", -0.4, -1.52, -0.9], ["N", -0.6, 0.0, 1.74], ["N", -0.58, 1.51, -0.89], ["Al", 2.54, -0.02, 1.86], ["Al", 2.53, -1.63, -0.94], ["Al", -2.59, 0.0, 1.79], ["Al", 0.09, 1.63, 2.71], ["In", -2.57, -1.59, -0.96], ["Al", -0.02, -1.64, 2.71], ["In", 2.57, 1.6, -0.97], ["Al", -2.63, 1.56, -0.91], ["Al", 0.04, 3.19, 0.04], ["Al", 0.03, -3.2, 0.05], ["N", -3.21, 0.09, 0.06], ["Al", 0.07, -1.56, -2.82]], "+1": [["N", 1.85, -0.13, 0.04], ["N", -0.35, -1.58, -0.98], ["N", -0.6, 1.6, -0.89], ["N", -0.62, 0.08, 1.83], ["In", -2.5, -1.56, -0.96], ["Al", -2.56, 0.04, 1.81], ["Al", -0.03, -1.58, 2.7], ["Al", 2.54, 0.0, 1.83], ["Al", 2.54, -1.61, -0.95], ["Al", -2.58, 1.59, -0.91], ["Al", 0.05, -3.18, 0.01], ["In", 2.57, 1.6, -0.96], ["Al", 0.09, 1.64, 2.72], ["N", -3.18, 0.12, 0.06], ["Al", 0.04, 3.2, 0.03], ["Al", -0.04, 1.58, -2.8]], "0": [["N", 1.91, -0.15, 0.08], ["N", -0.39, -1.62, -1.01], ["N", -0.65, 0.06, 1.92], ["N", -0.67, 1.69, -0.98], ["In", -2.51, -1.54, -0.96], ["In", 2.52, 1.58, -0.95], ["Al", 2.52, -1.6, -0.93], ["Al", 2.53, -0.01, 1.84], ["Al", -0.06, -1.56, 2.72], ["Al", -2.55, 0.05, 1.82], ["Al", 0.02, -3.16, 0.01], ["Al", 0.05, 1.62, 2.72], ["Al", -2.58, 1.62, -0.93], ["Al", -0.01, 3.19, 0.0], ["N", -3.19, 0.14, 0.06], ["Al", -0.08, 1.62, -2.79]], "-1": [["N", 2.06, -0.16, 0.05], ["N", -0.43, -1.74, -1.04], ["N", -0.69, -0.01, 1.98], ["N", -0.68, 1.71, -1.03], ["Al", 0.06, 1.54, 2.71], ["In", -2.5, -1.6, -0.97], ["Al", -2.55, -0.01, 1.81], ["In", 2.55, 1.54, -0.98], ["Al", 2.57, -0.05, 1.8], ["Al", 0.0, 3.14, -0.03], ["Al", -0.05, -1.6, 2.71], ["Al", -2.56, 1.57, -0.94], ["Al", 2.54, -1.62, -0.94], ["N", -3.19, 0.09, 0.05], ["Al", 0.02, -3.2, -0.02], ["Al", -0.07, 1.57, -2.81]]}}}, "notes": {"on all the methods": ["Charges from +4 to −2 were calculated, in a supercell of 64 atoms whose images lie 9.8 Å apart. There, at one mean-value k-point, away from Γ, VASP relaxed 172 defect structures with PBEsol, and then, with r²SCAN, the best at each charge that the defect held. A relaxation stops, often at its first step in the second functional, once it is predicted to gain under 4 meV more in the first or 8 meV in the second (16 after its first step), and that gain is counted. One that runs out of steps may have up to 50 meV left. The size correction (after Kumagai and Oba) uses a static permittivity of 8.3 to 9.5 by axis. Of the structures in PBEsol, 20 began from random distortions on the reported site, at charges of +3, +2, +1, 0 and −1. Where PBEsol left other forms near the best there, the lowest few were relaxed in r²SCAN too. Last, two in PBEsol began from the best structure of a nearby charge. That stage found no clearly lower state that is counted. Each of three sites of Al had its own search through the charges. The numbers here are for the site Al5, on which the defect costs least in r²SCAN, to within 0.05 eV, at a charge of 0. Of the five sites that Al has, only three were calculated.", "The levels on the other sites are only for information, and are from r²SCAN's energies in the first supercell, counted from HSE06's valence-band top. On Al4 it costs 0.15 eV more in mid-gap, and has (+2/+1) at 1.05 eV; (+1/0) at 1.82 eV; (0/−1) at 2.67 eV. On Al1 it costs 0.08 eV more in mid-gap, and has (+2/+1) at 0.92 eV; (+1/0) at 1.53 eV; (0/−1) at 2.37 eV.", "Only the nearest neighbours are listed, so longer bonds may be left out.", "An element's sites are numbered in the order in which the structure lists them.", "Every value leaves out spin–orbit coupling, which in r²SCAN hardly changes the host's gap.", "The host was relaxed with its symmetry kept. On a coarser k-mesh that both codes took, VASP's gap with the supercell's PAW files differs from our DFT code's in HSE06 by −0.011 eV (−0.2%), and in DD-RSH-CAM by −0.041 eV (−0.8%). The conduction-band bottom is set by our DFT code's gap, so depths below it from VASP's cells would change by as much against VASP's own.", "DD-RSH-CAM's share of exact exchange comes from the electronic permittivity in r²SCAN, and wasn't made self-consistent. Fitted to the screening in the random-phase approximation on r²SCAN's bands, its inverse range is 1.43 Å⁻¹.", "The search can still miss a lower structure. In 91 settled defects of a random sample, twelve further random starting structures at each charge that they held lowered the least energy at some Fermi level by over 0.1 eV in 11, in r²SCAN's first supercell. The median of those falls was 0.4 eV (17% of the gap), and the largest 1.9 eV. Counting unstable charges too, 27 of 424 states fell by over 0.1 eV. This record's values include no such further random structures.", "To scale any error here, 0.1 eV is 2.2% of this crystal's gap in HSE06. The tests and other runs of ours that the methods' notes cite mostly used earlier builds of the programs."], "on r²SCAN": ["Aligned by the mean electrostatic potential, HSE06's valence-band top lies 0.63 eV below r²SCAN's, and its conduction-band bottom 0.09 eV above r²SCAN's, whose gap is 3.81 eV with the supercell's settings. Unless it is said below, a deep level stays put while those edges move, so its depth changes by that edge's shift.", "With r²SCAN, VASP also relaxed the states that are stable or nearly so in a larger supercell, of 128 atoms whose images lie 12.0 Å apart, and corrected them likewise. That changed their energies by +0.02 eV at +2, −0.01 eV at +1, +0.01 eV at 0 and +0.02 eV at −1. The results include those changes, while the structures and the relaxation that follows a capture are the first cell's. Any other charge takes the change of the nearest one that was repeated. Counting from the valence-band top, the first cell alone gave (+2/+1) at 0.96 eV; (+1/0) at 1.55 eV; (0/−1) at 2.57 eV.", "At a charge of +2, with two unpaired electrons and 91% of the atoms' spin on one Mn, it has 4 N at 1.79 to 1.85 Å, where Al had 4 N at 1.88 to 1.93 Å. At a charge of +1, with three unpaired electrons and 93% of the atoms' spin on one Mn, it has 4 N at 1.85 to 1.94 Å, where Al had 4 N at 1.88 to 1.93 Å. At a charge of 0, with four unpaired electrons and 95% of the atoms' spin on one Mn, it has 4 N at 1.92 to 2.07 Å, where Al had 4 N at 1.88 to 1.93 Å. At a charge of −1, with five unpaired electrons and 95% of the atoms' spin on one Mn, it has 4 N at 2.06 to 2.11 Å, where Al had 4 N at 1.88 to 1.93 Å.", "By these energies the crystal can't form from N₂ at 1000 K and 1 bar (−1.03 eV for N), so, of the growths that its competing phases allow, the one that needs the least of that gas is taken, whether or not it is the best. These energies put the crystal 45 meV per atom above its competing phases of other formulas, so it is taken as level with them, which narrows the chemical potentials' range or fixes them.", "At a charge of −1 the defect can capture a hole from the valence-band top, which frees 2.59 eV. The atoms then move, by 1.0 amu^½ Å in mass-weighted distance, and give 0.67 eV to phonons, so the emission peaks at 1.92 eV. Of that relaxation, 0.22 eV is the correction for the cell's size, mostly for the ions' polarisation beyond it. The motion and its forces are only those within the cell. By the forces that set off that motion, the phonons' mean energy is 70 meV, and so the Huang–Rhys factor is 9.5. That makes the band 0.51 eV wide at half its height in the cold, and 0.54 eV at 300 K. The two states' parabolas cross 1.4 eV up, which is the classical barrier to capture without light. Any error in HSE06's gap passes into these energies. Stiff modes rule the phonons' mean energy, so the Huang–Rhys factor is a lower bound. This isn't the light of a transition within Mn's own d or f shells, which wasn't calculated. In our tests of an earlier version of this method in GaN, emission peaks were 0.15 to 0.9 eV too low, or 4 to 26% of its gap.", "Where Mn has a partly filled d or f shell, its levels are less sure, since r²SCAN misplaces such a shell.", "These numbers aren't settled, and are only for information. With the Fermi level at the valence-band top, the formation energy came out at −1.07 eV at a charge of +3.", "With the Fermi level at the valence-band top, the formation energy is 0.08 eV at a charge of +4 and 9.18 eV at −2. By these runs those charges are never stable, and in a larger cell the defect may not keep them.", "With the Fermi level less than 0.75 eV above the valence-band top, or less than 0.95 eV below the conduction-band bottom, its energy is below zero, so it would form until it had pushed the Fermi level back.", "HSE06 often makes so wide a gap too narrow, by a few tenths of an eV or, in the widest, by over 2 eV, so levels may lie further from one edge or both than is given, and one just inside the true gap may be missed. The edges' error also passes into the formation energies of charged states, and of those with a shallow or localised carrier.", "The chemical potentials rest on energies at 0 K in r²SCAN, by our DFT code, of the elements, the host and any competing phases, each relaxed within its symmetry and searched for lower magnetic states in small cells. Those phases were picked from lists of known and predicted crystals by earlier calculations and learned potentials' estimates, so one may have been missed. Unmeasured cells that seem to be only the host with a little of the guest weren't counted."], "on HSE06": ["Our DFT code then relaxed the perfect cell and seven of the defect's structures in HSE06, on the same lattice. The perfect cell's atoms moved by up to 0.01 Å, which gained 0.01 eV, and the defect's structures were given the same moves beforehand. The valence-band top and the gap of 4.54 eV are HSE06's by our DFT code for the crystal's own cell, whose atoms were relaxed likewise, but on a k-mesh and with its symmetry kept. That widened the gap by 0.01 eV.", "At each structure's end our DFT code searched for a lower electronic state, with the net spin free. The atoms were held in that search, so it can miss a state that is lower only once they have moved. For the states that count it found none more than 0.03 eV lower.", "With r²SCAN, VASP also relaxed the states that are stable or nearly so in a larger supercell, of 128 atoms whose images lie 12.0 Å apart, and corrected them likewise. That changed their energies by +0.02 eV at +2, −0.01 eV at +1, +0.01 eV at 0 and +0.02 eV at −1. HSE06 wasn't run in that cell, and its energies at those charges are given the same changes. Any other charge takes the change of the nearest one that was repeated.", "As the Fermi level rises through the gap, the defect's charge goes from +2 to +1, then 0, then −1. (+2/+1) lies 0.44 eV above the valence-band top and 4.10 eV below the conduction-band bottom. (+1/0) lies 1.06 eV above the valence-band top and 3.48 eV below the conduction-band bottom. (0/−1) lies 2.20 eV above the valence-band top and 2.34 eV below the conduction-band bottom.", "Counting from the valence-band top, the study from r²SCAN's energies, in HSE06's gap of 4.53 eV on r²SCAN's structure, has (+2/+1) at 0.92 eV; (+1/0) at 1.57 eV; (0/−1) at 2.59 eV.", "At a charge of +2, with two unpaired electrons and 88% of the atoms' spin on one Mn, it has 4 N at 1.78 to 1.83 Å, where Al had 4 N at 1.89 to 1.93 Å. At a charge of +1, with three unpaired electrons and 90% of the atoms' spin on one Mn, it has 4 N at 1.84 to 1.93 Å, where Al had 4 N at 1.89 to 1.93 Å. At a charge of 0, with four unpaired electrons and 90% of the atoms' spin on one Mn, it has 4 N at 1.91 to 2.07 Å, where Al had 4 N at 1.89 to 1.93 Å. At a charge of −1, with five unpaired electrons and 88% of the atoms' spin on one Mn, it has 4 N at 2.07 to 2.11 Å, where Al had 4 N at 1.89 to 1.93 Å.", "The defect's own relaxation in HSE06 gained 0.11 eV at +4, 0.06 eV at +3, 0.02 eV at +2, 0.01 eV at +1, 0.01 eV at 0, 0.01 eV at −1 and 0.01 eV at −2.", "At a charge of 0 the defect can capture an electron from the conduction-band bottom, which frees 2.34 eV. The atoms then move, by 1.1 amu^½ Å in mass-weighted distance, and give 0.82 eV to phonons, so the emission peaks at 1.53 eV. Of that relaxation, 0.24 eV is the correction for the cell's size, mostly for the ions' polarisation beyond it. The motion and its forces are only those within the cell. By the forces that set off that motion, the phonons' mean energy is 84 meV, and so the Huang–Rhys factor is 9.7. That makes the band 0.62 eV wide at half its height in the cold, and 0.64 eV at 300 K. The two states' parabolas cross 0.71 eV up, which is the classical barrier to capture without light. Any error in HSE06's gap passes into these energies. Stiff modes rule the phonons' mean energy, so the Huang–Rhys factor is a lower bound. This isn't the light of a transition within Mn's own d or f shells, which wasn't calculated. This hybrid's light, as it's calculated here, wasn't checked against measurement.", "Where Mn has a partly filled d or f shell, its levels are less sure, since its starting structures and spins come from semilocal functionals, and a hybrid too can misplace such a shell.", "HSE06 often makes so wide a gap too narrow, by a few tenths of an eV or, in the widest, by over 2 eV, so levels may lie further from one edge or both than is given, and one just inside the true gap may be missed."], "on DD-RSH-CAM": ["Our DFT code then relaxed the perfect cell and seven of the defect's structures in DD-RSH-CAM, on the same lattice. The perfect cell's atoms moved by up to 0.01 Å, which gained 0.01 eV, and the defect's structures were given the same moves beforehand. The valence-band top and the gap of 5.22 eV are DD-RSH-CAM's by our DFT code for the crystal's own cell, whose atoms were relaxed likewise, but on a k-mesh and with its symmetry kept. That widened the gap by 0.01 eV. DD-RSH-CAM's share of exact exchange falls from 100% at short range to 22% at long range, which is the inverse of the crystal's electronic permittivity, and is half way between at 0.3 Å.", "At each structure's end our DFT code searched for a lower electronic state, with the net spin free. The atoms were held in that search, so it can miss a state that is lower only once they have moved. At a charge of +4 the state that counts is that search's, with opposed moments and no net spin, and lies 2.45 eV below the state with no net spin from which the search began, which is part of its gain on relaxing.", "With r²SCAN, VASP also relaxed the states that are stable or nearly so in a larger supercell, of 128 atoms whose images lie 12.0 Å apart, and corrected them likewise. That changed their energies by +0.02 eV at +2, −0.01 eV at +1, +0.01 eV at 0 and +0.02 eV at −1. DD-RSH-CAM wasn't run in that cell, and its energies at those charges are given the same changes. Any other charge takes the change of the nearest one that was repeated.", "As the Fermi level rises through the gap, the defect's charge goes from +2 to +1, then 0, then −1. (+2/+1) lies 0.29 eV above the valence-band top and 4.92 eV below the conduction-band bottom. (+1/0) lies 1.00 eV above the valence-band top and 4.21 eV below the conduction-band bottom. (0/−1) lies 2.22 eV above the valence-band top and 3.00 eV below the conduction-band bottom.", "Counting from the valence-band top, the study from r²SCAN's energies, in HSE06's gap of 4.5 eV, has (+2/+1) at 0.92 eV; (+1/0) at 1.57 eV; (0/−1) at 2.59 eV. That puts (+2/+1) 3.61 eV, (+1/0) 2.96 eV and (0/−1) 1.94 eV below HSE06's conduction-band bottom.", "At a charge of +2, with two unpaired electrons and 69% of the atoms' spin on one Mn, it has 4 N at 1.87 to 1.94 Å, where Al had 4 N at 1.88 to 1.94 Å. At a charge of +1, with three unpaired electrons and 81% of the atoms' spin on one Mn, it has 4 N at 1.90 to 2.01 Å, where Al had 4 N at 1.88 to 1.94 Å. At a charge of 0, with four unpaired electrons and 91% of the atoms' spin on one Mn, it has 4 N at 1.92 to 2.08 Å, where Al had 4 N at 1.88 to 1.94 Å. At a charge of −1, with five unpaired electrons and 91% of the atoms' spin on one Mn, it has 4 N at 2.09 to 2.13 Å, where Al had 4 N at 1.88 to 1.94 Å.", "The defect's own relaxation in DD-RSH-CAM gained 2.72 eV at +4, 0.42 eV at +3, 0.11 eV at +2, 0.08 eV at +1, 0.01 eV at 0, 0.02 eV at −1 and 0.06 eV at −2.", "At a charge of 0 the defect can capture an electron from the conduction-band bottom, which frees 3.00 eV. The atoms then move, by 1.1 amu^½ Å in mass-weighted distance, and give 0.87 eV to phonons, so the emission peaks at 2.13 eV. Of that relaxation, 0.24 eV is the correction for the cell's size, mostly for the ions' polarisation beyond it. The motion and its forces are only those within the cell. By the forces that set off that motion, the phonons' mean energy is 85 meV, and so the Huang–Rhys factor is 10. That makes the band 0.64 eV wide at half its height in the cold, and 0.66 eV at 300 K. The two states' parabolas cross 1.3 eV up, which is the classical barrier to capture without light. Any error in DD-RSH-CAM's gap passes into these energies. Stiff modes rule the phonons' mean energy, so the Huang–Rhys factor is a lower bound. This isn't the light of a transition within Mn's own d or f shells, which wasn't calculated. This hybrid's light, as it's calculated here, wasn't checked against measurement.", "Where Mn has a partly filled d or f shell, its levels are less sure, since its starting structures and spins come from semilocal functionals, and a hybrid too can misplace such a shell. That near the valence-band top, and at so high a charge, (+2/+1) may not lie in the gap at all, given the error of the correction for the cell's size.", "The search can miss holes that are trapped on separate anions, and the hybrid was given a further start for them only where its notes say so, on one choice of atoms. So a state with several holes may lie lower than any here, by some tenths of an eV or more, which would move or add levels on the valence band's side."]}, "run_times": ["HSE06 single point, with a search for lower states, in our DFT code, 2 runs (64 atoms): 89 to 186 s each on 8 vCPUs (AMD EPYC).", "HSE06 relaxation, with a search for lower states, in our DFT code, 8 runs (64 atoms): 68 to 506 s each on 8 vCPUs (AMD EPYC, Intel Xeon).", "HSE06 band edges of the host in our DFT code (16 atoms): 20 s on 16 vCPUs (AMD EPYC).", "HSE06 relaxation of the host's own cell in our DFT code (16 atoms): 82 s on 8 vCPUs (Intel Xeon).", "HSE06 band edges of the host in our DFT code (16 atoms): 69 s on 8 vCPUs (Intel Xeon).", "DD-RSH-CAM single point, with a search for lower states, in our DFT code, 2 runs (64 atoms): 201 to 224 s each on 8 vCPUs (AMD EPYC).", "DD-RSH-CAM relaxation, with a search for lower states, in our DFT code, 8 runs (64 atoms): 85 to 1,415 s each on 8 vCPUs (AMD EPYC, Intel Xeon).", "DD-RSH-CAM band edges of the host in our DFT code (16 atoms): 29 s on 16 vCPUs (AMD EPYC).", "DD-RSH-CAM relaxation of the host's own cell in our DFT code (16 atoms): 123 s on 8 vCPUs (Intel Xeon).", "DD-RSH-CAM band edges of the host in our DFT code (16 atoms): 55 s on 8 vCPUs (Intel Xeon).", "HSE06 single point of a reference in our DFT code, 2 runs (1 to 29 atoms): 12 to 1,140 s each on 8 vCPUs (AMD EPYC).", "r²SCAN single point, with a search for lower states, in our DFT code, 5 runs (64 atoms): 17 to 150 s each on 8 vCPUs (AMD EPYC, Intel Xeon).", "r²SCAN single point of a reference in our DFT code, 2 runs (1 to 29 atoms): 3 to 81 s each on 8 vCPUs (AMD EPYC)."]}